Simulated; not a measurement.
{"formula": "W2Cr3Fe", "space_group": "R-3m", "property": "electric field gradients and quadrupole couplings", "method": {"name": "r²SCAN", "program": "dft", "known_error": "In our tests on 74 crystals, none a known magnet or with a U, 83 quadrupole couplings lay typically 10% from the measured ones, but small ones can be far off, and in four salts with nearly degenerate d orbitals Fe's Mössbauer splittings were mostly 1.6 to 3 times too large."}, "notes": ["The gradients are for atoms at rest. Vzz is the tensor's principal value of largest size. A coupling is the size of eQVzz/h, for the isotope's tabulated quadrupole moment Q (Stone, IAEA, INDC(NDS)-0833, 2021).", "Spin–orbit coupling is left out, which can move the gradients at and beside W. In our tests it moved some heavy elements' by next to nothing, and Bi's in Bi₂Se₃ by over half.", "We haven't compared a gradient at W with measurement, so the known error doesn't cover it.", "The gradients are those of the magnetic state, whose order, uneven filling of the orbitals or slight distortion can give a site a gradient or an asymmetry that the structure's symmetry forbids. Where it makes a site's atoms differ, the largest is given. An NQR line leaves out the hyperfine field of that order, which would split it.", "The remaining notes are on the crystal's structure and ground state.", "r²SCAN puts the magnetic metals Cr, Fe and Co too low in energy beside many of their compounds, so one that has been made can seem unstable, most of all where that element is among its competing phases.", "r²SCAN can give a metal moments that are too large, or that the real one lacks, and can choose the wrong order."], "caution": "Some of these results are doubtful; see the notes after them.", "values": {"sites": {"W": {"Vzz_1e21_V_per_m2": 2.42, "asymmetry": 0.0}, "Cr": {"Vzz_1e21_V_per_m2": 2.07, "asymmetry": 0.64, "Vzz_axis": "at 66° to its shortest bond (to Cr)", "isotope": "53Cr", "quadrupole_coupling_size_MHz": 7.51, "highest_NQR_line_MHz": 4.0}, "Fe": {"Vzz_1e21_V_per_m2": -2.74, "asymmetry": 0.0}}}, "structure": {"cell": {"a": 4.711, "c": 12.024}, "sites": [["W", "6c", 0, 0, 0.376], ["Cr", "9d", 0.5, 0, 0.5], ["Fe", "3a", 0, 0, 0]], "relaxed_in": "r²SCAN", "starting_structure": "a calculated one from the Alexandria database"}, "ground_state": {"method": "r²SCAN", "program": "dft", "energy_above_hull_meV_per_atom": 228, "magnetic_order": "ferromagnetic"}, "notes_on_the_results": {"notes": ["By Löwdin's projections, Cr's d orbitals hold 5.26 electrons, and dxy + dx²−y² − (dxz + dyz)/2 − dz² is +0.09, with z along the axis of Vzz. These counts move charge from anions to cations, so they compare only between sites with like neighbours, and to about 0.03 electron. A positive imbalance makes Vzz more positive, but uneven p orbitals, which aren't counted, often outweigh it.", "At W and Fe, a coarser mesh of k-points may change the gradient by up to a quarter, or by 0.04 × 10²¹ V/m² where it is small."]}, "run_times": {"this_property": ["r²SCAN single point with electric field gradients, 2 runs (6 atoms, spin-polarised): 37 s (14×14×14 k-mesh) and 50 s (17×17×17 k-mesh) on 16 vCPUs (AMD EPYC).", "r²SCAN single point (6 atoms, 11×11×11 k-mesh, spin-polarised): 65 s on 4 vCPUs (AMD EPYC).", "Together these used 28 vCPU-minutes."]}}